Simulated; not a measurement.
{"formula": "Mg2C3", "space_group": "Pnnm", "property": "dielectric response", "method": {"name": "r²SCAN perturbation theory, at 0 K", "program": "dft", "known_error": "In our tests against measurements, in r²SCAN, electronic permittivities of main-group and closed-shell compounds were typically 4% too high (65 crystals), and static ones under 20 were 4% off (85, mostly measured at room temperature)."}, "notes": ["The indices and the reflectance, at normal incidence, hold well below the gap and above the vibrations, and the polarisability is by Clausius and Mossotti's relation. A single permittivity is a mean over directions, and the single index and the reflectance follow from the mean electronic permittivity. The principal indices are listed lowest first, and the birefringence is their spread.", "Tensors have x along a and y in the plane of a and b, and a Born tensor is that of the atom at its site's listed position, with a row for each direction of the field. An element's sites are numbered in the structure's order.", "The listed frequencies are harmonic, at Γ and transverse, with each degenerate set given once. Stability away from Γ wasn't calculated.", "The remaining notes are on the crystal's structure and ground state.", "The gap in r²SCAN is typically 20 to 30% too narrow, by our tests."], "values": {"static_permittivity": 10.2, "electronic_permittivity": 5.15, "ionic_permittivity": 5.01, "refractive_index": 2.27, "principal_refractive_indices": [1.896, 2.209, 2.641], "birefringence": 0.745, "reflectance_below_the_gap": 0.151, "electronic_polarisability_Å3_per_formula_unit": 8.68, "static_permittivity_tensor": [[14.2, 0, 0], [0, 9.57, 0], [0, 0, 6.71]], "electronic_permittivity_tensor": [[6.98, 0, 0], [0, 4.88, 0], [0, 0, 3.59]], "born_charges_e": [{"site": "Mg", "mean": 2.02, "tensor": [[2.26, 0.52, 0], [-0.33, 1.99, 0], [0, 0, 1.81]]}, {"site": "C1", "mean": 0.9, "tensor": [[2.8, -2.92, 0], [-2.46, 0.68, 0], [0, 0, -0.78]]}, {"site": "C2", "mean": -2.47, "tensor": [[-3.66, 0.94, 0], [1.21, -2.33, 0], [0, 0, -1.41]]}], "infrared_active_frequencies_cm-1": [243, 271, 353, 364, 388, 413, 414, 645, 662, 667, 1753, 1753], "permittivity_that_each_adds": [0.3, 0.0, 1.08, 1.19, 0.98, 0.26, 0.76, 0.06, 0.01, 0.0, 0.11, 0.26], "other_optical_frequencies_cm-1": [109, 177, 225, 228, 280, 314, 360, 392, 427, 427, 435, 515, 643, 1216, 1216], "highest_polar_longitudinal_frequency_cm-1": 1853}, "structure": {"cell": {"a": 5.263, "b": 6.401, "c": 3.718}, "sites": [["Mg", "4g", 0.3917, 0.209, 0], ["C", "2a", 0, 0, 0], ["C", "4g", 0.207, 0.8827, 0]], "relaxed_in": "r²SCAN", "starting_structure": "a calculated one from the Materials Project"}, "ground_state": {"method": "r²SCAN", "program": "dft", "energy_above_hull_meV_per_atom": 59, "magnetic_order": "none"}, "notes_on_the_results": {"notes": ["Of the 5.01 that the ions add to the mean permittivity, 1.19 comes from the vibration at 364 cm⁻¹ (kinetic energy 56% C and 44% Mg), 1.08 from that at 353 cm⁻¹ (68% C and 32% Mg) and 0.98 from that at 388 cm⁻¹ (59% C and 41% Mg). The lowest vibration that adds 0.1 or more is at 243 cm⁻¹ (100% Mg), and adds 0.30. The polar vibrations' mean frequency, weighted by what each adds and taken over inverse squares, is 376 cm⁻¹.", "The lowest optical vibration's kinetic energy is 69% Mg and 31% C, and the highest one's 100% C.", "The structure's symmetry forbids piezoelectricity."]}, "run_times": {"this_property": ["r²SCAN DFPT Γ-point phonons, permittivity and Born charges with their ground state (10 atoms, 120 k-points, 480-point k-mesh for the field's response in a reduced basis): 2.4 min on 16 vCPUs (Intel Xeon)."]}}